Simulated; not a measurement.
{"formula": "Cs2TcBr6", "space_group": "Fm-3m", "property": "magnetic ordering temperature, exchange couplings and magnons", "method": {"name": "r²SCAN+rVV10 fit to collinear orders' energies, with a classical Monte Carlo", "program": "The DFT code and UppASD 6.0.2", "known_error": "On insulators in our tests, it came within a quarter of the measured ordering temperature for 8 of 17, and was mostly too high."}, "notes": ["The couplings are from the energies of collinear orders, with the relaxed crystal held. 8 runs were made, in cells of up to 36 atoms. The k-meshes have 9 to 27 points.", "The Curie–Weiss temperature is much rougher than an ordering temperature, and can have the wrong sign where couplings compete.", "A coupling's neighbours are the number of such pairs that an atom of its first site has, on average.", "With the same couplings, quantum spins S would have mean-field and Curie–Weiss temperatures (S + 1)/S times as large as these classical ones.", "The remaining notes are on the crystal's structure and ground state.", "Without a U, the gap in r²SCAN+rVV10 of a compound with moments on an open d shell can be several times too narrow.", "r²SCAN+rVV10 can choose the wrong magnetic order, or give one to a crystal that really has none."], "caution": "Some of these results are doubtful; see the notes after them.", "structure": {"cell": {"a": 10.627}, "sites": [["Cs", "8c", 0.25, 0.25, 0.25], ["Tc", "4a", 0, 0, 0], ["Br", "24e", 0.2377, 0, 0]], "relaxed_in": "r²SCAN+rVV10", "starting_structure": "a calculated one, made by putting other elements into a structure from the Materials Project or the Crystallography Open Database and relaxing it with the learned potential PET-OMat"}, "values": {"neel_temperature_K": null, "mean_field_temperature_K": 16, "curie_weiss_temperature_K": -47, "model_keeps_the_order": true, "magnon_bandwidth_meV": 5.4, "fastest_magnon_speed_km_per_s": 4.3, "mean_spins_with_what_they_induce_μB": {"Tc": 3.0}, "chief_couplings": [{"pair": "Tc–Tc", "distance_Å": 7.51, "neighbours": 12, "spins": "67% opposed", "J_meV": -1.01}]}, "ground_state": {"method": "r²SCAN+rVV10", "program": "dft", "energy_above_hull_meV_per_atom": 0, "magnetic_order": "antiferromagnetic"}, "notes_on_the_results": {"notes": ["They are fitted to E = −Σ J e·e over pairs of unit vectors, so a positive J favours parallel spins. There is 1 coupling, out to 7.5 Å, which takes in those of longer bonds. The fit misses the energies by 0.02 meV per spin, where those energies span 8.1 meV per spin.", "All of one atom's couplings add up to: Tc +4.03 meV. In such a sum each counts as positive where it favours this order. In the model, parallel spins lie 8.1 meV per spin above this order, with the structure held.", "In the model this order is stable against every small turn, so no spiral, canting or other order lies lower.", "In a classical Monte Carlo (UppASD) it orders at 5.2 K, against 16 K in mean field. In two directions or three the order has next to no stiffness against a slow twist, since its couplings are weak there, or cancel. The Monte Carlo's figure then rests on what little holds the order together, and on the shape of the sample that was simulated, so it isn't given as a value. Whether and where the real crystal orders would also depend on quantum fluctuations and on the anisotropy, which is left out.", "The magnons are from linear spin-wave theory without anisotropy. The long waves' speed in the slowest direction couldn't be settled."]}, "run_times": {"this_property": ["r²SCAN+rVV10 single point, 4 runs (18 atoms, spin-polarised): from 9 s to 10 s (both of those: 3×3×3 k-mesh) on 4 vCPUs (AMD EPYC), summing to 37 s.", "r²SCAN+rVV10 single point, 4 runs (36 atoms, spin-polarised): from 8 s (9 k-points) to 16 s (18 k-points) on 16 vCPUs, summing to 51 s.", "UppASD, classical Heisenberg Monte Carlo temperature scan with the model's ground state and spin waves (2 spins and 12 couplings per cell, supercells of some thousands of spins): 28 s on 16 vCPUs (AMD EPYC).", "Together these used 24 vCPU-minutes."]}}